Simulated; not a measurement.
{"formula": "Zn3Ga2Te6", "space_group": "C2", "property": "band gap", "method": {"name": "HSE06, without phonons or spin–orbit coupling, but for the values that name the coupling", "program": "dft", "known_error": "In our tests on 150 semiconductors to which it gave 1 to 4 eV, HSE06 missed the measured gap by 0.3 eV on average, and was up to about 1 eV too narrow in ionic ones."}, "notes": ["The change that spin–orbit coupling makes to the gap is from HSE06 made self-consistent with it.", "In our tests on 16 gaps under 4 eV, HSE06 with the coupling was 0.2 eV narrower than measured on average, and it can be 1 eV narrower in an ionic crystal.", "Coordinates of k are in the reciprocal axes of the conventional cell."], "values": {"band_gap_eV": 1.53, "gap_type": "indirect", "valence_top_at": "Γ", "conduction_bottom_at": "zone-boundary point k = (0.5, 0.5, 0)", "least_direct_gap_eV": 1.6, "least_direct_gap_at": "Γ", "band_gap_with_spin_orbit_eV": 1.26, "least_direct_gap_with_spin_orbit_eV": 1.32}, "measured": ["Measured on Zn3Ga2Te6 (alloy, F-43m): band gap 1.53 eV (300 K, handbook value)."], "structure": {"cell": {"a": 13.479, "b": 5.98, "c": 8.471, "beta": 109.04}, "sites": [["Zn", "2a", 0, 0, 0], ["Zn", "4c", 0.1613, 0.5318, 0.8235], ["Ga", "4c", 0.1656, 0.5394, 0.3376], ["Te", "4c", 0.0012, 0.7962, 0.2714], ["Te", "4c", 0.1558, 0.261, 0.5751], ["Te", "4c", 0.1664, 0.2787, 0.0827]], "relaxed_in": "r²SCAN+rVV10", "starting_structure": "a calculated one from the Materials Project"}, "ground_state": {"method": "r²SCAN+rVV10", "program": "dft", "energy_above_hull_meV_per_atom": 12, "band_gap_eV": 1.09, "band_gap_with_spin_orbit_eV": 0.86, "magnetic_order": "none"}, "run_times": {"this_property": ["HSE06 single point with band energies, 2 runs (11 atoms): 25 s (15 k-points, bands at 2 k-points) and 56 s (50 k-points, bands at 4 k-points) on 16 vCPUs (AMD EPYC).", "HSE06+SOC single point with band energies (11 atoms, 15 k-points, bands at 2 k-points): 3.6 min on 32 vCPUs (AMD EPYC).", "Together these used 2.3 vCPU-hours."]}}